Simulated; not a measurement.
{"formula": "Hf5Si4", "space_group": "P4_12_12", "property": "surface energy and work function", "of": {"face": "(0 0 1)", "terminations": ["Hf, with Hf at 0.43 Å and Si at 0.81 Å beneath it as cut", "Hf, with Si at 0.38 Å beneath it as cut"]}, "method": {"name": "r²SCAN on a slab", "program": "dft", "known_error": "In our r²SCAN tests, work functions were 0.2 eV too low on average and up to 0.7 (37 faces of 16 crystals), and five elements' mean surface energies within 21% of measurement; compounds' are untested."}, "notes": ["The surface stress is rough: in our test on one face of a metal, it went from 0.8 to 1.9 N/m with the mesh and the thickness.", "The cut breaks 26.3 Hf–Hf (3.02 to 3.56 Å), 26.3 Hf–Si (2.69 to 3.06 Å) and 4.0 Si–Si (2.49 Å) bonds per nm², for the two new faces together.", "The slab's two sides differ, so its energy and stress are their means, and any pair of numbers is in the order of the terminations.", "The slab is bare and stoichiometric. A learned potential (PET-OMat) chose its cut and starting positions, from which r²SCAN relaxed it, with its middle held. A reconstruction may have been missed, and no other thickness was tried.", "The values leave out spin–orbit coupling."], "caution": "The crystal's structure or ground state is in some doubt; see the notes after the results.", "structure": {"cell": {"a": 7.036, "c": 12.838}, "sites": [["Hf", "4a", 0.1745, 0.1745, 0], ["Hf", "8b", 0.0007, 0.8533, 0.1235], ["Hf", "8b", 0.002, 0.6524, 0.7165], ["Si", "8b", 0.0484, 0.3016, 0.8132], ["Si", "8b", 0.1464, 0.7958, 0.9271]], "relaxed_in": "r²SCAN", "starting_structure": "a calculated one from the Materials Project", "slab": {"atoms": 36, "thickness_A": 12.8, "surface_cell": {"a": 7.04, "b": 7.04, "gamma": 90.0}}}, "values": {"mean_surface_energy_J_per_m2": 2.18, "work_function_eV": [3.35, 4.2], "mean_tensile_surface_stress_averaged_over_directions_N_per_m": 1.8, "outer_atoms_move_out_from_slab_middle_A": [{"Hf": -0.07}, {"Hf": -0.33}]}, "ground_state": {"method": "r²SCAN", "program": "dft", "energy_above_hull_meV_per_atom": 6, "magnetic_order": "none"}, "notes_on_the_results": {"notes": ["Another cut of this face gives 2.18 J/m², as the mean of its two sides.", "The remaining notes are on the crystal's structure and ground state.", "Learned potentials relaxed some other structures of this formula and put them higher, and DFT didn't calculate them, so one may still be lower."]}, "run_times": {"this_property": ["The learned potential PET-OMat, first guess at the structure, which DFT may not use (36 atoms): 8 s on 4 vCPUs (Intel Xeon).", "The learned potential PET-OMat, screening and relaxations of candidate slabs, 3 runs (at most 112 atoms): from 48 s (1 face) to 3.4 min (8 faces) on 16 vCPUs, summing to 5.4 min.", "r²SCAN relaxation in a fixed cell, 2 runs (108 atoms, 12 k-points, cell with vacuum, 5 steps): 2.8 to 6.3 min each on 16 vCPUs (AMD EPYC).", "r²SCAN single point, 4 runs: from 95 s (36 atoms, 384 k-points) to 9.8 min (108 atoms, 30 k-points, cell with vacuum) on 16 vCPUs (AMD EPYC), summing to 22 min.", "r²SCAN single point (36 atoms, 400 k-points): 8 s on one H100 GPU.", "r²SCAN relaxation in a fixed cell, 3 runs (cell with vacuum): from 2.6 min (36 atoms, 36 k-points, 5 steps) to 3.6 min (72 atoms, 18 k-points, 5 steps) on 16 vCPUs, summing to 8.9 min.", "r²SCAN single point, 4 runs: from 2.1 min (36 atoms, 64 k-points, cell with vacuum) to 10 min (72 atoms, 32 k-points, cell with vacuum) on 16 vCPUs, summing to 22 min.", "Together these used 18 vCPU-hours and 8 s of an H100.", "These runs were for 5 cuts of its faces together."]}}